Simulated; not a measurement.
{"formula": "C12H12ErNaO12", "space_group": "C222_1", "property": "effective masses", "method": {"name": "r²SCAN+rVV10 without spin–orbit coupling or phonons, as the bare bands' conductivity masses, averaged over each edge's carriers at 300 K", "program": "Our DFT code and BoltzTraP2 26.3.1"}, "notes": ["The layers lie in the ac plane.", "A carrier's mass is the harmonic mean over directions.", "The distance to the next band is the least at one k-point, among the states within 0.1 eV of the edge.", "A density-of-states mass gives the effective density of states at 300 K, and can lie under the conductivity mass where a band isn't parabolic.", "Real 4f levels, which are left out, can lie within the gap, and then take the place of a band edge.", "Values are capped at 50 mₑ. A heavier mass is only rough, and the interpolation's noise can make it far too light.", "Coordinates of k are in the reciprocal axes of the conventional cell.", "The remaining notes are on the crystal's structure and ground state.", "Er is calculated as trivalent, with its 4f electrons held in the core, so their moment and levels are left out. Its PAW file is pslibrary's, regenerated with an added f projector that was set by agreement with VASP.", "The gap in r²SCAN+rVV10 is usually too narrow, but the 4f levels that are left out, above all Pr's and Tb's, can really lie inside a wide gap, and make the real one narrower still."], "caution": "Some of these results are doubtful; see the notes after them.", "values": {"electron_mass_mₑ": 3.5, "electron_masses_by_direction_mₑ": {"along c": 1.9, "along a": 3.1, "along b": "over 50"}, "electron_mass_within_layers_mₑ": 2.4, "electron_density_of_states_mass_mₑ": 3.1, "effective_density_of_conduction_states_at_300_K_per_cm3": 1.4e+20, "conduction_bottom_at": "zone-boundary point k = (0, 1, 0)", "distance_to_the_next_conduction_band_eV": 0.51, "hole_mass_mₑ": 3.0, "hole_masses_by_direction_mₑ": {"along c": 1.0, "along a": "over 50", "along b": "over 50"}, "hole_mass_within_layers_mₑ": 2.0, "hole_density_of_states_mass_mₑ": 5.6, "effective_density_of_valence_states_at_300_K_per_cm3": 3.3e+20, "valence_top_at": "zone-boundary point k = (0, 1, 0)", "distance_to_the_next_valence_band_eV": 0.28}, "structure": {"cell": {"a": 6.766, "b": 30.216, "c": 7.345}, "sites": [["Na", "4b", 0, 0.1425, 0.25], ["Er", "4b", 0, 0.6959, 0.25], ["H", "8c", 0.1208, 0.1036, 0.5956], ["H", "8c", 0.108, 0.0981, 0.9121], ["H", "8c", 0.1096, 0.3501, 0.387], ["H", "8c", 0.1837, 0.0524, 0.2435], ["H", "8c", 0.1838, 0.0299, 0.7612], ["H", "8c", 0.2234, 0.2923, 0.2288], ["C", "4b", 0, 0.4158, 0.25], ["C", "4b", 0, 0.4651, 0.25], ["C", "4b", 0, 0.5571, 0.25], ["C", "4b", 0, 0.6061, 0.25], ["C", "8c", 0.0919, 0.2872, 0.3126], ["C", "8c", 0.11, 0.2435, 0.4128], ["C", "8c", 0.1785, 0.4883, 0.2561], ["C", "8c", 0.179, 0.4659, 0.7458], ["O", "8c", 0.01, 0.1006, 0.5131], ["O", "8c", 0.0447, 0.2421, 0.5719], ["O", "8c", 0.0764, 0.321, 0.4462], ["O", "8c", 0.1595, 0.3954, 0.2854], ["O", "8c", 0.1617, 0.3727, 0.7565], ["O", "8c", 0.1859, 0.2109, 0.3307]], "relaxed_in": "r²SCAN+rVV10", "starting_structure": "a measured one from the Crystallography Open Database"}, "ground_state": {"method": "r²SCAN+rVV10", "program": "our DFT code", "energy_above_hull_meV_per_atom": 131, "magnetic_order_without_4f_moments": "none"}, "notes_on_the_results": {"notes": ["Electrons, whose edge lies at the zone-boundary point k = (0, 1, 0): 1.92 mₑ along c, 3.08 along a and 120 along b, with a harmonic mean of 3.52. Within the layers the mass runs from 1.92 mₑ along c to 3.08 along a, with a harmonic mean of 2.37. Their density-of-states mass, with all bands and valleys, is 3.11 mₑ. At the edge's own wavevector, the next band lies 0.74 eV higher. Among the states within 0.1 eV of the edge, that vertical distance falls to about 0.51 eV.", "Holes, whose edge lies at the zone-boundary point k = (0, 1, 0): 1.02 mₑ along c, 110 along a and over 53000 along b, with a harmonic mean of 3.03. Within the layers the mass runs from 1.02 mₑ along c to 110 along a, with a harmonic mean of 2.02, or 2.00 with the heavier counted as 50. Their density-of-states mass, with all bands and valleys, is 5.57 mₑ. At the edge's own wavevector, the next band lies 0.33 eV lower. Among the states within 0.1 eV of the edge, that vertical distance falls to about 0.28 eV."], "on_the_method": {"known_error": "We have no test on bands as narrow as its electrons' and holes', whose masses depend strongly on the functional, and whose real carriers often hop as small polarons."}}, "run_times": {"this_property": ["Our DFT code, r²SCAN+rVV10 single point with band energies, 5 runs (76 atoms, 15 k-points): from 25 s (bands at 22 k-points) to 4.1 min (bands at 320 k-points) on 16 vCPUs (AMD EPYC), summing to 11 min.", "BoltzTraP2, band interpolation and Boltzmann transport (76 atoms, 5 bands, 308 irreducible k-points): 4 s on 4 vCPUs (AMD EPYC).", "Together these used 2.9 vCPU-hours."]}}